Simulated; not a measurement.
{"formula": "Ca2PtAu2", "space_group": "C2/m", "property": "Mössbauer parameters", "of": {"nucleus": "197Au"}, "method": {"name": "r²SCAN", "program": "dft", "known_error": "Those of linear gold(I) were 11 to 38% too small, and those of square-planar gold(III) up to 1.9 mm/s off, most of all where the measured one is near zero."}, "notes": ["Spin–orbit coupling is left out, which can move the gradients at and beside Pt and Au. In our tests it moved some heavy elements' by next to nothing, and Bi's in Bi₂Se₃ by over half.", "Where the asymmetry is near 1, the signs and Vzz's axis say little.", "The line was fitted to shifts from −1.47 to +2.45 mm/s, so one outside that range may be further off."], "structure": {"cell": {"a": 10.673, "b": 4.175, "c": 11.197, "beta": 113.24}, "sites": [["Ca", "4i", 0.0083, 0, 0.3396], ["Ca", "4i", 0.1917, 0, 0.1218], ["Pt", "4i", 0.298, 0, 0.6841], ["Au", "4i", 0.3589, 0, 0.4448], ["Au", "4i", 0.4631, 0, 0.1071]], "relaxed_in": "r²SCAN", "starting_structure": "a calculated one from the Alexandria database"}, "values": {"sites": {"Au1": {"isomer_shift_mm_per_s": null, "quadrupole_splitting_mm_per_s": 1.78, "Vzz_1e21_V_per_m2": 15.0, "asymmetry": 0.86, "Vzz_axis": "towards a neighbouring Pt"}, "Au2": {"isomer_shift_mm_per_s": null, "quadrupole_splitting_mm_per_s": -2.58, "Vzz_1e21_V_per_m2": -23.2, "asymmetry": 0.55, "Vzz_axis": "towards a neighbouring Pt"}}}, "ground_state": {"method": "r²SCAN", "program": "dft", "energy_above_hull_meV_per_atom": 68, "magnetic_order": "none"}, "notes_on_the_results": {"notes": ["The parameters are for atoms at rest. Velocities are for the γ ray of 77.3 keV. The splitting has the sign of eQVzz, for the ground level's tabulated quadrupole moment Q of +547 mb (Stone, IAEA, INDC(NDS)-0833, 2021). A site's number counts its element's sites in the structure's order.", "At Au1 the isomer shift comes out as +3.95 mm/s.", "At Au2 the isomer shift comes out as +6.29 mm/s.", "By Löwdin's projections in the DFT code, Au1's d orbitals hold 9.71 electrons, and dxy + dx²−y² − (dxz + dyz)/2 − dz² is −0.02, with z along the axis of Vzz; Au2's d orbitals hold 9.72 electrons, and dxy + dx²−y² − (dxz + dyz)/2 − dz² is +0.02, with z along the axis of Vzz. These counts move charge from anions to cations, so they compare only between sites with like neighbours, and to about 0.03 electron. A positive imbalance makes Vzz more positive, but uneven p orbitals, which aren't counted, often outweigh it.", "The isomer shift is against a source in Pt, from the density at the nucleus by a straight line that is fitted to the measured shifts of 12 sites. It misses those by nearly a fifth of their range, so the shift isn't given as a value."]}, "run_times": {"this_property": ["r²SCAN single point with electric field gradients (10 atoms, 1,920 k-points): 2.6 min on 16 vCPUs (Intel Xeon).", "r²SCAN single point with electric field gradients on a coarser k-mesh as a check (10 atoms, 960 k-points): 34 s on 16 vCPUs (Intel Xeon).", "r²SCAN single point (10 atoms, 400 k-points): 17 s on 16 vCPUs (AMD EPYC).", "Together these used 55 vCPU-minutes."]}}